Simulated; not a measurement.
{"material": "amorphous Co₆₃Nb₂₀Ta₁₀Fe₇", "nominal_atomic_percent": {"Co": 63.0, "Fe": 7.0, "Nb": 20.0, "Ta": 10.0}, "how_its_cells_were_made": "The learned potential PET-OMat-S 1.0 cooled 4 melts of about 100 atoms (starting temperature 1900 to 2100 K) at 15 to 16 K/ps, with its pressure corrected to DFT's, to 45% of their starting temperature, and then to 300 K in a few ps. VASP, in r²SCAN at one k-point, with collinear spin from a ferromagnetic start, then relaxed each glass's atoms and volume at 0 K. So fast a quench leaves more disorder than a real glass has, and the composition may really crystallise or unmix.", "cell": "Number 2 of 4. One cell's values scatter about the glass's.", "atoms_in_the_cell": {"Co": 64, "Fe": 7, "Nb": 20, "Ta": 10}, "structure": {"method": "A learned potential's quench, relaxed in r²SCAN by VASP.", "cubic_cell_side_angstrom": 10.94, "positions_angstrom": {"Co": [[4.45, 7.96, 3.97], [6.86, 6.04, 0.06], [1.02, 3.12, 9.78], [8.58, 0.94, 6.98], [3.8, 1.49, 5.31], [10.4, 6.13, 7.12], [1.88, 2.23, 0.99], [9.9, 8.33, 8.01], [7.19, 4.41, 3.95], [0.63, 9.93, 3.45], [3.08, 7.01, 10.36], [9.8, 4.83, 3.41], [2.11, 10.31, 5.22], [1.16, 5.81, 2.55], [8.18, 6.6, 3.48], [5.14, 0.83, 2.97], [8.94, 8.06, 5.67], [7.7, 7.84, 9.68], [2.63, 4.61, 0.68], [2.79, 6.15, 4.62], [5.29, 4.66, 1.92], [8.76, 5.61, 5.51], [5.13, 2.48, 6.81], [0.89, 9.75, 9.93], [0.07, 1.17, 10.7], [9.23, 9.58, 3.49], [7.37, 0.84, 9.27], [3.86, 0.44, 0.81], [7.71, 0.16, 2.59], [1.55, 10.71, 1.13], [1.36, 9.98, 7.57], [0.42, 3.09, 3.53], [7.64, 10.26, 5.29], [1.92, 6.06, 6.93], [8.84, 2.69, 3.01], [4.42, 6.08, 6.57], [4.99, 3.13, 4.02], [9.99, 8.2, 10.53], [7.01, 8.73, 3.63], [2.8, 2.43, 7.91], [0.55, 3.79, 7.48], [3.56, 2.92, 10.27], [7.0, 5.17, 8.92], [8.64, 3.65, 10.05], [7.21, 2.72, 7.98], [8.02, 6.7, 7.5], [0.58, 7.95, 6.03], [9.96, 6.36, 1.42], [4.96, 5.5, 4.17], [5.48, 7.88, 0.13], [9.42, 0.89, 4.54], [6.66, 2.55, 2.26], [6.12, 0.85, 0.57], [5.01, 1.57, 9.06], [4.68, 5.29, 10.55], [0.88, 6.01, 10.88], [3.25, 9.17, 0.21], [3.22, 9.01, 8.79], [7.67, 10.0, 10.85], [0.61, 1.19, 8.14], [6.15, 0.44, 7.11], [9.63, 2.3, 8.57], [5.2, 9.04, 7.18], [8.98, 4.4, 7.71]], "Fe": [[3.11, 9.58, 2.63], [9.99, 10.09, 0.98], [3.58, 0.09, 7.26], [1.9, 8.03, 3.84], [4.34, 2.61, 1.51], [4.91, 4.05, 8.45], [6.11, 6.77, 2.48]], "Nb": [[5.05, 10.2, 4.88], [9.55, 5.87, 9.78], [10.29, 10.2, 6.12], [0.64, 4.97, 5.2], [6.91, 1.69, 4.82], [5.37, 10.03, 9.61], [3.56, 6.8, 1.86], [1.15, 7.5, 8.83], [6.28, 3.22, 10.59], [5.56, 9.51, 1.83], [1.14, 1.78, 5.74], [6.37, 7.37, 5.54], [8.61, 1.63, 0.54], [10.44, 7.39, 3.76], [2.76, 4.01, 3.14], [2.51, 0.6, 9.69], [5.18, 7.02, 8.64], [8.04, 4.7, 1.55], [10.82, 3.86, 1.07], [2.62, 1.11, 3.19]], "Ta": [[7.59, 9.3, 7.61], [2.55, 4.96, 8.91], [3.29, 4.0, 6.04], [6.52, 4.54, 6.36], [3.05, 8.25, 6.36], [10.7, 1.08, 2.41], [0.99, 8.19, 1.22], [9.33, 3.12, 5.61], [9.62, 10.59, 9.2], [8.23, 8.09, 1.42]]}}, "density": {"method": "The volume that VASP's r²SCAN gave after the learned potential's quench.", "known_error": "Against 31 measured amorphous metals it was 3% high on average, and its root-mean-square error in a change was 9%.", "g_per_cm3": 9.93}}